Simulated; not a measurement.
{"formula": "Ca2CoPdO5", "space_group": "Cmc2_1", "property": "altermagnetism and spin splitting", "method": {"name": "r²SCAN+U (U = 2.3 eV on Co)", "program": "dft", "known_error": "Its classing of a given order agreed with a second analysis for all 137 antiferromagnets in our tests, so it is as sure as the calculated order and structure."}, "notes": ["These values belong to the calculated collinear order, which may well not be the real one, and another order would have others.", "The remaining notes are on the crystal's structure and ground state.", "In our tests on oxides, the gap in r²SCAN with a U missed measured ones by 0.5 eV on average, and was about as often too wide as too narrow.", "r²SCAN+U can choose the wrong magnetic order, or give one to a crystal that really has none."], "caution": "The crystal's structure or ground state is in some doubt; see the notes after the results.", "values": {"is_altermagnet": false, "largest_spin_moment_within_a_sphere_μB": 2.4, "best_other_order_less_best_altermagnet_meV_per_magnetic_atom": -31}, "structure": {"cell": {"a": 3.183, "b": 13.846, "c": 9.478}, "sites": [["Ca", "4a", 0, 0.1113, 0], ["Ca", "4a", 0, 0.1248, 0.4039], ["Co", "4a", 0, 0.4777, 0.2236], ["Pd", "4a", 0, 0.2217, 0.6848], ["O", "4a", 0, 0.079, 0.6523], ["O", "4a", 0, 0.2749, 0.0485], ["O", "4a", 0, 0.2893, 0.32], ["O", "4a", 0, 0.3724, 0.6967], ["O", "4a", 0, 0.4979, 0.4232]], "relaxed_in": "r²SCAN+U (U = 2.3 eV on Co)", "starting_structure": "a calculated one from the Alexandria database"}, "ground_state": {"method": "r²SCAN+U", "program": "dft", "energy_above_hull_meV_per_atom": 76, "magnetic_order": "antiferromagnetic"}, "notes_on_the_results": {"notes": ["In the calculated order, spins are opposed in all of the Co–Co pairs at 3.18 Å. The real crystal's pattern can be another.", "It isn't an altermagnet, since a translation takes one spin's atoms to the other's, which makes the two spins' bands the same at every k-point. Of the orders that were searched, the best altermagnet lies 31 meV per Co higher. That compares the best order of each sort on the structure and k-points of the search's rougher runs, and so leaves out what each gains by relaxing.", "The remaining notes are on the crystal's structure and ground state.", "The crystal's relaxation moved far from the starting structure."]}}